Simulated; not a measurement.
{"formula": "CaPb3Br8", "space_group": "R-3m", "property": "relaxed structure and formation energy", "method": {"name": "r²SCAN+rVV10", "program": "dft", "known_error": "On layered crystals in our tests, it missed measured formation enthalpies by 0.08 eV per atom and volumes by 1.9% on average. Its competing phases and elements may have used any of our builds. Put on one zero, their energies agreed within 0.13 meV per atom in nine of ten, but about one magnetic run in fifty ended in another state."}, "notes": ["The values with spin–orbit coupling rest on a further run, with no atom moved. All the others leave it out. In our tests on four compounds of Pb, formation energies lay 0.12 eV per atom below measured enthalpies on average without the coupling, and 0.03 below with it.", "The hull is built from a list of measured and predicted phases of these elements, in the same method. Most of those were relaxed by a learned potential and then loosely by DFT, which in a few left the potential's cell as it was.", "Without spin–orbit coupling, which lowers free atoms of Tl, Pb, Bi and Po, the cohesive energy is too high.", "A label such as Pb1 counts that element's sites, in the structure's order.", "The formation energy is relative to fcc Ca, fcc Pb and solid Br₂.", "Without spin–orbit coupling, the gap in r²SCAN+rVV10 of a halide of Tl or Pb is typically about 10% too narrow.", "With spin–orbit coupling a gap in r²SCAN+rVV10 is usually too narrow, so it needn't be nearer the real one than the gap without."], "structure": {"cell": {"a": 4.352, "c": 75.454}, "sites": [["Ca", "3a", 0, 0, 0], ["Pb", "3b", 0, 0, 0.5], ["Pb", "6c", 0, 0, 0.4156], ["Br", "6c", 0, 0, 0.0597], ["Br", "6c", 0, 0, 0.1441], ["Br", "6c", 0, 0, 0.2285], ["Br", "6c", 0, 0, 0.3136]], "relaxed_in": "r²SCAN+rVV10", "before_relaxation": {"source": "a calculated one, made by putting other elements into a structure from the Materials Project or the Crystallography Open Database and relaxing it with the learned potential PET-OMat", "space_group": "R-3m", "cell": {"a": 4.441, "c": 84.244}, "sites": [["Ca", "3a", 0, 0, 0], ["Pb", "3b", 0, 0, 0.5], ["Pb", "6c", 0, 0, 0.4163], ["Br", "6c", 0, 0, 0.0627], ["Br", "6c", 0, 0, 0.1466], ["Br", "6c", 0, 0, 0.2304], ["Br", "6c", 0, 0, 0.3157]]}}, "values": {"formation_energy_eV_per_atom": -1.332, "energy_above_hull_meV_per_atom": 34, "cohesive_energy_eV_per_atom": 3.28, "band_gap_eV": 2.95, "gap_is_direct": false, "least_direct_gap_eV": 2.96, "density_g_per_cm3": 5.24, "volume_Å3_per_atom": 34.38, "magnetic_order": "none", "formation_energy_with_spin_orbit_eV_per_atom": -1.261, "band_gap_with_spin_orbit_eV": 2.41, "least_direct_gap_with_spin_orbit_eV": 2.41, "dimensions_of_bonding": 2, "is_polar": false, "nearest_neighbours_Å": {"Ca–Br": 2.92, "Pb–Br": 3.03}, "neighbours": {"Ca": "6 Br at 2.92 Å [CaBr₆ octahedron, angles 84 to 96°]", "Pb1 and Pb2": "6 Br at 3.03 to 3.04 Å [PbBr₆ octahedron]", "Br1, Br2 and Br3": "3 Pb at 3.03 to 3.04 Å", "Br4": "3 Ca at 2.92 Å"}, "lowest_mixture_of_other_formulas": [{"formula": "PbBr2", "space_group": "Pnma", "share_of_atoms": 0.75, "formation_energy_eV_per_atom": -1.055, "structure_is_from": "the Materials Project"}, {"formula": "CaBr2", "space_group": "R-3m", "share_of_atoms": 0.25, "formation_energy_eV_per_atom": -2.298, "structure_is_from": "Alexandria"}], "energy_above_that_mixture_meV_per_atom": 34}, "notes_on_the_results": {"notes": ["DFT reaches this structure both by itself and after a learned potential has taken the relaxation's first steps. No distortion of lower symmetry was looked for, except any that an order of spins or orbitals brings, so the crystal may be unstable against one.", "Through its 6 Br, Ca shares edges with 6 Ca. Through its 6 Br, each Pb shares edges with 6 Pb.", "The strongest bonds, judged by their lengths, form layers, and the shortest contact between those is Br–Br at 3.88 Å.", "The CaBr₂ in the mixture lies 7 meV per atom below a measured form, which is in space group Pnnm (COD 4031227).", "Another structure of this formula, one from Alexandria in space group R-3m too, lies 5 meV per atom below the crystal, which counts as a tie, and has nearly the same volume.", "No moments survive from a start with parallel spins.", "The band gap is indirect, from a point near k = (0.33, 0.34, 1) to the zone-boundary point k = (0, 0, 1.5). The least direct gap lies at the zone-boundary point k = (0, 0, 1.5). Here k is in the reciprocal axes of the conventional cell."]}, "run_times": {"relaxation_and_ground_state": ["r²SCAN+rVV10 single point, 3 runs (12 atoms, 25 k-points): from 7 s to 19 s (spin-polarised) on 4 vCPUs (Intel Xeon), summing to 41 s.", "r²SCAN+rVV10 relaxation, 3 runs (12 atoms, 25 k-points): from 13 s (5 steps) to 17 s (7 steps) on 4 vCPUs (Intel Xeon), summing to 44 s.", "r²SCAN+rVV10 relaxation (12 atoms, 121 k-points, 2 steps): 10 s on 16 vCPUs (Intel Xeon).", "r²SCAN+rVV10 single point with band energies (12 atoms, 49 k-points, bands at 30 k-points): 5 s on 16 vCPUs (AMD EPYC).", "r²SCAN+rVV10 single point with band energies, 2 runs (12 atoms, 49 k-points): 12 s (bands at 8 k-points) and 13 s (bands at 22 k-points) on 4 vCPUs (Intel Xeon).", "r²SCAN+rVV10+SOC single point with band energies, 2 runs (12 atoms, 25 k-points): 10 s (bands at 8 k-points) and 11 s (with a search for the band edges over many further k-points) on 16 vCPUs.", "Together these used 17 vCPU-minutes."]}}